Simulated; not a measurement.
{"formula": "BeSiN2", "space_group": "I-42d", "property": "point defect", "of": {"defect": "P on Si's site"}, "method": {"name": "DD-RSH-CAM supercell at one k-point, with the atoms held where r²SCAN left them after a search in PBEsol, and corrected for its size", "program": "VASP 6.6.1, with our DFT code for the band gap and the permittivities, and pydefect 0.10.1 for the correction", "known_error": "Seventeen donors' levels were 0.19 eV from measured ones on average, but the six deeper than 0.1 eV were 0.4 off and the worst 1.7."}, "notes": ["Charges from +1 to −1 were calculated, in a supercell of 96 atoms whose images lie 9.5 Å apart. There, at one mean-value k-point, away from Γ, VASP relaxed ten defect structures with PBEsol, and then, with r²SCAN, the best at each charge that the defect held. A relaxation stops, often at its first step in the second functional, once it is predicted to gain under 4 meV more in the first or 8 meV in the second, and that gain is counted. One that runs out of steps may have up to 50 meV left. The size correction (after Kumagai and Oba) uses a static permittivity of 8.2 to 8.4 by axis.", "Only the nearest neighbours are listed, so longer bonds may be left out.", "A shallow level's depth isn't the hybrid's own, since the model takes its mass and permittivity from the study in r²SCAN.", "The remaining notes are on the crystal's structure and ground state.", "The gap in r²SCAN is typically 20 to 30% too narrow, by our tests."], "caution": "Some of these results are doubtful; see the notes after them.", "structure": {"cell": {"a": 4.051, "c": 8.116}, "sites": [["Be", "4a", 0, 0, 0], ["Si", "4b", 0, 0, 0.5], ["N", "8d", 0.2558, 0.25, 0.125]], "relaxed_in": "r²SCAN", "starting_structure": "a calculated one from the Alexandria database"}, "values": {"host_band_gap_eV": 5.81, "stable_charges": [1, 0], "transition_levels": [{"charges": "+1/0", "above_valence_band_eV": 5.74, "below_conduction_band_eV": 0.07, "kind": "shallow donor"}]}, "ground_state": {"method": "r²SCAN", "program": "our DFT code", "energy_above_hull_meV_per_atom": 0, "magnetic_order": "none"}, "notes_on_the_results": {"notes": ["VASP then ran DD-RSH-CAM on three of the defect's structures and on the perfect cell, with the atoms held. Those are the states that were stable in r²SCAN or might become so, and the hybrid hasn't tested any other charge. The valence-band top is the perfect cell's highest level, moved by r²SCAN's step from its k-point to the true top, and the gap of 5.8 eV is DD-RSH-CAM's by our DFT code. DD-RSH-CAM's share of exact exchange falls from 100% at short range to 23% at long range, which is the inverse of the crystal's electronic permittivity, and is half way between at 0.3 Å.", "As the Fermi level rises through the gap, the defect's charge goes from +1 to 0. (+1/0) is shallow: no deeper state of its electron was found, and a hydrogen-like model with a calculated band mass of 0.36 free-electron masses binds it by roughly 0.071 eV. No negative state was found to be stable in the gap (though the crossing (+1/−1) lies only 0.25 eV inside the conduction band).", "Counting from the valence-band top, the study from r²SCAN's energies, in HSE06's gap of 4.9 eV, has (+1/0) shallow, about 0.071 eV from the conduction-band bottom by a hydrogen-like model.", "At a charge of +1, it has 4 N at 1.66 Å, where Si had 4 N at 1.74 Å.", "In DD-RSH-CAM some of the charge is in a band at a charge of 0, so that state is left out.", "These further numbers aren't settled. A state at a charge of 0 isn't counted, since some of the charge is in a band. If it is counted, then by DD-RSH-CAM's own states, at +1, 0 and −1, (+1/0) lies 0.11 eV inside the conduction band. The energy of so spread an electron depends on the cell. At its one k-point, the perfect crystal's lowest empty level lies 0.90 eV above the conduction-band bottom, and the electron gains up to 0.45 eV by exchange with itself.", "Another form of this crystal is 2 meV per atom lower, so this one may be unstable to a distortion that this supercell can't hold."]}, "run_times": {"this_property": ["Our DFT code, r²SCAN DFPT permittivity and Born charges with their ground state (8 atoms, 128 k-points, further k-points of its own for the field's response): 7 s on 4 vCPUs (AMD EPYC).", "Our DFT code, RPA@r²SCAN dielectric matrix at one q-point with its ground state (8 atoms, 9 k-points, 598 empty bands, 150 eV screening cutoff): 9 s on 4 vCPUs (Intel Xeon).", "Our DFT code, DD-RSH-CAM single point (8 atoms, 75 k-points): 6 s on 16 vCPUs (Intel Xeon).", "Our DFT code, DD-RSH-CAM's screened stand-in single point with band energies (8 atoms, 75 k-points, bands at 1 k-point): 9 s on 16 vCPUs (Intel Xeon).", "Our DFT code, r²SCAN single point (8 atoms, 128 k-points): 5 s on 4 vCPUs (Intel Xeon).", "Our DFT code, HSE06 single point with band energies (8 atoms, 75 k-points, bands at 1 k-point): 8 s on 16 vCPUs (Intel Xeon).", "Our DFT code, r²SCAN single point with band energies (8 atoms, 245 k-points, bands at 4 k-points): 5 s on 4 vCPUs (Intel Xeon).", "Our DFT code, r²SCAN DFPT Γ-point phonons, permittivity and Born charges with their ground state (8 atoms, 128 k-points, further k-points of its own for the field's response): 17 s on 4 vCPUs (AMD EPYC).", "pydefect, finite-size charge corrections, 11 runs: 2 to 4 s each on 4 vCPUs, summing to 26 s.", "Its runs, timed or not, include those on the perfect crystal, and the semilocal search for the defect's structures."]}}